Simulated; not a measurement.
{"formula": "V2MoSiO6", "space_group": "P1", "property": "electronic permittivity and Born charges", "method": {"name": "HSE06 perturbation theory, with the ions held, on the structure from r²SCAN+U (U = 1 eV on V and 2.7 eV on Mo), in its magnetic order", "program": "our DFT code", "known_error": "In our tests of HSE06 on 15 magnetic insulators, beside four in which it gave no value or didn't finish, the electronic permittivity was typically 6% from the measured one, and no crystal's mean error was much over 10%, except in two compounds of Eu, whose values were 20 and 51% too high, but no tested crystal had a moment on a 4d or 5d metal."}, "notes": ["The indices and the reflectance, at normal incidence, hold well below the gap and above the vibrations, and the polarisability is by Clausius and Mossotti's relation. A single permittivity is a mean over directions, and the single index and the reflectance follow from the mean electronic permittivity. The principal indices are listed lowest first, and the birefringence is their spread.", "Tensors have x along a and y in the plane of a and b, and a Born tensor is that of the atom at its site's listed position, with a row for each direction of the field. An element's sites are numbered in the structure's order.", "The structure's stability wasn't tested in HSE06.", "The remaining notes are on the crystal's structure and ground state.", "In r²SCAN+U, our DFT code puts Mo₂O₃, of which our lists have no measured sample, 0.2 eV per Mo below a mixture of Mo and MoO₂, with the metal at its fitted energy. VASP, whose U acts on other orbitals, puts it 0.1 eV above. So the energy of a reaction in which trivalent Mo changes its valence is unsure by a few tenths of an eV per Mo, which can bear on the energy above the hull.", "The gap in r²SCAN+U may be too narrow, but a U on Mo or W can also open a gap in a crystal that is really a metal.", "r²SCAN+U can choose the wrong magnetic order, or give one to a crystal that really has none."], "caution": "Some of these results are doubtful; see the notes after them.", "values": {"electronic_permittivity": 5.81, "refractive_index": 2.41, "principal_refractive_indices": [2.309, 2.41, 2.507], "birefringence": 0.197, "reflectance_below_the_gap": 0.171, "electronic_polarisability_Å3_per_formula_unit": 14.7, "electronic_permittivity_tensor": [[6.14, -0.22, -0.06], [-0.22, 5.94, -0.02], [-0.06, -0.02, 5.34]], "born_charges_e": [{"site": "V1", "mean": 1.29, "tensor": [[0.92, 0.09, 0.08], [0.26, 0.95, -0.05], [0.13, -0.06, 2.0]]}, {"site": "V2", "mean": 3.7, "tensor": [[4.12, 0.04, -0.17], [-0.24, 3.63, -0.26], [-0.15, -0.27, 3.35]]}, {"site": "Mo", "mean": 3.74, "tensor": [[3.84, -0.07, 0.04], [-0.06, 3.91, -0.04], [0.06, 0.09, 3.48]]}, {"site": "Si", "mean": 4.27, "tensor": [[4.28, 0.6, 0], [-0.42, 4.3, 0.04], [0, -0.11, 4.24]]}, {"site": "O1", "mean": -2.2, "tensor": [[-2.38, -0.2, 0.73], [0.17, -2.08, 0.52], [0.79, 0.61, -2.13]]}, {"site": "O2", "mean": -2.18, "tensor": [[-2.25, 0.19, 0.79], [0.3, -2.16, 0.25], [0.59, 0.2, -2.13]]}, {"site": "O3", "mean": -2.11, "tensor": [[-1.98, -0.23, -0.69], [-0.01, -2.24, 0.52], [-0.46, 0.56, -2.11]]}, {"site": "O4", "mean": -2.11, "tensor": [[-1.97, -0.15, -0.04], [-0.05, -2.08, -0.86], [0.11, -0.97, -2.28]]}, {"site": "O5", "mean": -2.12, "tensor": [[-2.25, -0.41, 0.02], [-0.12, -1.91, -0.68], [-0.05, -0.59, -2.21]]}, {"site": "O6", "mean": -2.29, "tensor": [[-2.32, 0.15, -0.76], [0.17, -2.33, 0.57], [-1.02, 0.53, -2.23]]}]}, "structure": {"cell": {"a": 4.942, "b": 4.96, "c": 5.446, "alpha": 90.57, "beta": 116.69, "gamma": 118.88}, "sites": [["V", "1a", 0, 0, 0], ["V", "1a", 0.0035, 0.5105, 0.5127], ["Mo", "1a", 0.3901, 0.6945, 0.0889], ["Si", "1a", 0.3893, 0.1927, 0.5858], ["O", "1a", 0.2149, 0.3947, 0.3304], ["O", "1a", 0.2258, 0.286, 0.7771], ["O", "1a", 0.4897, 0.9409, 0.7787], ["O", "1a", 0.5035, 0.1057, 0.3319], ["O", "1a", 0.8311, 0.5415, 0.7751], ["O", "1a", 0.9332, 0.8231, 0.3318]], "relaxed_in": "r²SCAN+U (U = 1 eV on V and 2.7 eV on Mo)", "starting_structure": "a calculated one from the Alexandria database"}, "ground_state": {"method": "r²SCAN+U", "program": "our DFT code", "energy_above_hull_meV_per_atom": 107, "magnetic_order": "ferrimagnetic"}, "notes_on_the_results": {"notes": ["Where the gap without exact exchange is narrow or closed, as it is here, HSE06's electronic permittivity can be far off.", "The remaining notes are on the crystal's structure and ground state.", "The lowest calculated mixture of competing phases rests on the fitted energy of Mo, with which that metal's compounds are usually off by 0.1 eV for each of its atoms, and seldom by over 0.3. Alloys and other metal-rich compounds of Mo are left out in r²SCAN+U, and one of them might lower the mixture."]}, "run_times": {"this_property": ["Our DFT code, HSE06 single point (10 atoms, 100 k-points, spin-polarised): 5.2 min on 16 vCPUs (Intel Xeon).", "Our DFT code, HSE06 DFPT permittivity and Born charges with their ground state (10 atoms, 100 k-points, further k-points of its own for the field's response, spin-polarised): 4.2 min on 16 vCPUs (AMD EPYC).", "Together these used 2.5 vCPU-hours."]}}